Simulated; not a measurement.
{"formula": "Bi3GaS6", "space_group": "Cmc2_1", "property": "point defect", "of": {"defect": "Si on Ga's site"}, "method": {"name": "HSE06 supercell at one k-point, with the atoms held where r²SCAN+rVV10 left them after a search in PBEsol, and corrected for its size", "program": "VASP 6.6.1, with our DFT code for the band gap and the permittivities, and pydefect 0.10.1 for the correction"}, "notes": ["Charges from +1 to −1 were calculated, in a supercell of 60 atoms whose images lie 10.9 Å apart. There, at one mean-value k-point, away from Γ, VASP relaxed twelve defect structures with PBEsol, and then, with r²SCAN+rVV10, the best at each charge that the defect held. A relaxation stops, often at its first step in the second functional, once it is predicted to gain under 4 meV more in the first or 8 meV in the second, and that gain is counted. One that runs out of steps may have up to 50 meV left. The size correction (after Kumagai and Oba) uses a static permittivity of 40 to 90 by axis.", "Only the nearest neighbours are listed, so longer bonds may be left out.", "A shallow level's depth isn't the hybrid's own, since the model takes its mass and permittivity from the study in r²SCAN.", "The remaining notes are on the crystal's structure and ground state.", "Without spin–orbit coupling, the gap in r²SCAN+rVV10 of a compound of Pb, Bi or Po can be far wider than the real one, as it is in PbTe and Bi₂Te₃.", "With spin–orbit coupling a gap in r²SCAN+rVV10 is usually too narrow, so it needn't be nearer the real one than the gap without."], "caution": "Some of these results are doubtful; see the notes after them.", "structure": {"cell": {"a": 10.984, "b": 13.597, "c": 6.538}, "sites": [["Bi", "4a", 0, 0.1019, 0], ["Bi", "8b", 0.1861, 0.3959, 0.0706], ["Ga", "4a", 0, 0.3022, 0.6146], ["S", "4a", 0, 0.2798, 0.2744], ["S", "4a", 0, 0.4553, 0.7572], ["S", "8b", 0.1608, 0.028, 0.2877], ["S", "8b", 0.1639, 0.2353, 0.7826]], "relaxed_in": "r²SCAN+rVV10", "starting_structure": "a calculated one from the Alexandria database"}, "values": {"host_band_gap_eV": 2.14, "stable_charges": [1, 0], "transition_levels": [{"charges": "+1/0", "above_valence_band_eV": 2.14, "below_conduction_band_eV": 0.0, "kind": "shallow donor"}]}, "ground_state": {"method": "r²SCAN+rVV10", "program": "our DFT code", "energy_above_hull_meV_per_atom": 34, "magnetic_order": "none"}, "notes_on_the_results": {"notes": ["VASP then ran HSE06 on three of the defect's structures and on the perfect cell, with the atoms held. Those are the states that were stable in r²SCAN or might become so, and the hybrid hasn't tested any other charge. The valence-band top is the perfect cell's highest level, moved by r²SCAN's step from its k-point to the true top, and the gap of 2.1 eV is HSE06's by our DFT code. These values leave out spin–orbit coupling, which narrows the ground state's gap by 0.51 eV.", "As the Fermi level rises through the gap, the defect's charge goes from +1 to 0. (+1/0) is shallow: no deeper state of its electron was found, and a hydrogen-like model with a calculated band mass of 0.39 free-electron masses binds it by under 0.01 eV. No negative state was found to be stable in the gap (though the crossing (+1/−1) lies only 0.06 eV inside the conduction band).", "Counting from the valence-band top, the study from r²SCAN+rVV10's energies, in the same gap, has (+1/0) shallow, under 0.01 eV from the conduction-band bottom by a hydrogen-like model.", "At a charge of +1, it has 4 S at 2.10 to 2.16 Å, where Ga had 4 S at 2.24 to 2.30 Å.", "In HSE06 some of the charge is in a band at a charge of 0, so that state is left out.", "These further numbers aren't settled. A state at a charge of 0 isn't counted, since some of the charge is in a band. If it is counted, then by HSE06's own states, at +1, 0 and −1, (+1/0) lies 0.01 eV below the conduction-band bottom. The energy of so spread an electron depends on the cell. At its one k-point, the perfect crystal's lowest empty level lies 0.13 eV above the conduction-band bottom, and the electron gains up to 0.09 eV by exchange with itself."], "on_the_method": {"known_error": "Twenty donors' levels were 0.13 eV from measured ones on average, but the eight deeper than 0.1 eV were 0.3 off and the worst 1.2."}}, "run_times": {"this_property": ["Our DFT code, r²SCAN single point, 2 runs (20 atoms): 16 s (24 k-points) and 53 s (90 k-points) on 4 vCPUs (AMD EPYC).", "Our DFT code, r²SCAN single point with band energies, 2 runs (20 atoms, 24 k-points): 20 s (bands at 36 k-points) and 21 s (bands at 50 k-points) on 16 vCPUs (AMD EPYC).", "Our DFT code, r²SCAN single point with band energies (20 atoms, 24 k-points, bands at 7 k-points): 23 s on 4 vCPUs (AMD EPYC).", "Our DFT code, HSE06 single point with band energies (20 atoms, 36 k-points, bands at 6 k-points): 2.6 min on 32 vCPUs (Intel Xeon).", "Our DFT code, r²SCAN single point with band energies (20 atoms, 54 k-points, bands at 4 k-points): 37 s on 4 vCPUs (Intel Xeon).", "Our DFT code, r²SCAN DFPT Γ-point phonons, permittivity and Born charges with their ground state (20 atoms, 36 k-points, further k-points of its own for the field's response): 2.5 min on 16 vCPUs (Intel Xeon).", "Our DFT code, r²SCAN DFPT Γ-point phonons with their ground state (20 atoms, 120 k-points): 8.0 min on 16 vCPUs (Intel Xeon).", "pydefect, finite-size charge corrections, 13 runs: 2 to 3 s each on 4 vCPUs, summing to 29 s.", "Its runs, timed or not, include those on the perfect crystal, and the semilocal search for the defect's structures."]}}